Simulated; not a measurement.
{"formula": "Sc4InSnN2", "space_group": "P-6m2", "property": "optical response and colour of a metal", "method": {"name": "r²SCAN", "program": "dft", "known_error": "In our tests on 21 metals, its reflectance near 633 nm missed the measured one by 4 percentage points in the median, but by 19 to 28 in copper, TiN and AuAl₂, and in an earlier test by 38 in VN."}, "notes": ["The spectrum is that of independent particles, without local fields or spin–orbit coupling. The free electrons' damping isn't calculated, but taken as 0.1 eV. The transitions between bands are smeared by 0.1 eV, and their lifetimes, which would smooth peaks and dips, are left out.", "A reflectance is a flat surface's at normal incidence, and the colour is that of its mirror reflection in daylight. They and ε are means over polarisations. The film is free-standing and has that mean ε, and the sunlight is AM1.5G. The sphere is far smaller than the wavelength, and a value for a range is a mean over photon energy.", "The lowest plasmon is taken as the first energy at which ε₁ rises through zero with an ε₂ under 2, or under 5 if that zero is sharp. The strongest peak of energy loss can lie far higher. Over 8 eV ε₁ often grazes zero, so the plasmon can be many eV wide, and another zero could have counted. Its energy hasn't been tested against measurement."], "values": {"unscreened_plasma_energy_of_free_electrons_eV": 3.94, "least_unscreened_plasma_energy_over_polarisations_eV": 1.43, "polarisation_of_plasmon_and_onset": "across c", "lowest_plasmon_eV": 13.05, "interband_onset_eV": null, "reflectance_percent": {"450 nm": 42, "550 nm": 50, "633 nm": 55, "650 nm": 56}, "permittivity_at_633_nm": {"ε1": -2.5, "ε2": 13}, "interband_ε2": {"0.5 eV": 34, "0.75 eV": 27, "1 eV": 28, "1.25 eV": 34, "1.5 eV": 18, "2 eV": 12, "3 eV": 11, "5 eV": 8.1}, "plasmonic_quality_−ε1/ε2_at_633_nm": 0.19, "colour_CIELAB": {"L*": 76, "a*": 2, "b*": 8, "C*": 8}, "sunlight_absorbed_by_an_opaque_piece_percent": 46, "daylight_through_a_10_nm_film_percent": 38, "width_of_hyperbolic_range_eV": 0.0, "absorption_of_a_small_sphere_in_water_um2_per_um3": {"400 to 700 nm": 20, "700 to 1350 nm": 4.7}, "mean_interband_ε2_from_800_to_2500_nm": 28}, "structure": {"cell": {"a": 3.281, "c": 14.617}, "sites": [["Sc", "2g", 0, 0, 0.3338], ["Sc", "2h", "1/3", "2/3", 0.1708], ["In", "1a", 0, 0, 0], ["Sn", "1d", "1/3", "2/3", 0.5], ["N", "2i", "2/3", "1/3", 0.2531]], "relaxed_in": "r²SCAN", "starting_structure": "a calculated one from the Open Quantum Materials Database"}, "ground_state": {"method": "r²SCAN", "program": "dft", "energy_above_hull_meV_per_atom": 40, "magnetic_order": "none"}, "notes_on_the_results": {"notes": ["The free electrons' plasma energy is 3.94 eV (4.7 across c and 1.4 along c). The plasmon is given for light polarised across c, where the crystal conducts best. That polarisation's ε₁ first rises through zero at 0.90 eV, but with an ε₂ of 34 that is too damped to count as a plasmon. The lowest zero that is sharp, or has little loss, is the plasmon at 13.05 eV.", "Up to 8 eV, the mean ε₂ of the transitions between bands has local peaks of 37 at 1.2 eV and 9.7 at 4.6 eV. For light polarised across c, the ε₂ of the transitions between bands is already over 1 at 0.3 eV, the lowest energy that is looked at, so no onset is given. A clear window, in which it stays under 1 just above the plasmon, is looked for only where the plasmon lies under 5 eV.", "At 633 nm, by axis, ε is −8.5 + 13i across c and 9.6 + 12i along c. Depending on the polarisation, it reflects 63% across c and 39% along c, a contrast of 24 points.", "The absorption of a small sphere of it in water has no strong, clear peak between 0.5 and 5 eV, but rises to 57 μm² per μm³ by 5 eV. The sphere's plasmon needs ε₁ near −3.5 and a small ε₂.", "From 1.15 eV to 3.30 eV, ε₁ is negative for one polarisation and positive for another, and that is the widest of several such stretches. But to count as hyperbolic it has to be larger in size than ε₂ in both, and no such range is 0.05 eV wide. Within that stretch it comes nearest at 1.48 eV, where ε is −17 + 24i across c and 11 + 9.3i along c."]}, "run_times": {"this_property": ["r²SCAN single point with independent-particle optics (8 atoms, 507 k-points, 103 bands, k·p interpolation between the k-points): 59 s on 4 vCPUs (AMD EPYC)."]}}